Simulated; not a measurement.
{"formula": "MgMn2O4", "space_group": "I4_1/a", "property": "magnetic ordering temperature, exchange couplings and magnons", "method": {"name": "r²SCAN+U (U = 1.7 eV on Mn) fit to collinear orders' energies, with a classical Monte Carlo", "program": "The DFT code and UppASD 6.0.2", "known_error": "On oxides and fluorides with a U it was mostly too low, and came within a quarter of the measured ordering temperature for 7 of 9 in our first test but only 1 of 11 in a second, where it gave 0.1 to 2 times the measured one, and it was far too high for a ferromagnetic iodide."}, "notes": ["These values belong to the calculated collinear order, which may well not be the real one, and another order would have others.", "The couplings are from the energies of collinear orders, with the relaxed crystal held. 21 runs were made, in cells of up to 28 atoms. The k-meshes have 32 to 64 points.", "The magnons are from linear spin-wave theory without anisotropy.", "The Curie–Weiss temperature is much rougher than an ordering temperature, and can have the wrong sign where couplings compete.", "A coupling's neighbours are the number of such pairs that an atom of its first site has, on average.", "With the same couplings, quantum spins S would have mean-field and Curie–Weiss temperatures (S + 1)/S times as large as these classical ones.", "With a U the couplings and magnons may still be too strong. Classical spins order too low, which can hide that in the temperature.", "The remaining notes are on the crystal's structure and ground state.", "In our tests on oxides, the gap in r²SCAN with a U missed measured ones by 0.5 eV on average, and was about as often too wide as too narrow.", "r²SCAN+U can choose the wrong magnetic order, or give one to a crystal that really has none."], "caution": "The crystal's structure or ground state is in some doubt; see the notes after the results.", "values": {"neel_temperature_K": 64, "mean_field_temperature_K": 92, "curie_weiss_temperature_K": -63, "model_keeps_the_order": true, "magnon_bandwidth_meV": 15, "fastest_magnon_speed_km_per_s": 4.2, "slowest_magnon_speed_km_per_s": 3.1, "mean_spins_with_what_they_induce_μB": {"Mn": 4.0}, "chief_couplings": [{"pair": "Mn–Mn", "distance_Å": 2.96, "neighbours": 4, "spins": "opposed", "J_meV": -5.21}, {"pair": "Mn–Mn", "distance_Å": 3.05, "neighbours": 2, "spins": "parallel", "J_meV": -0.9}, {"pair": "Mn–Mn", "distance_Å": 5.08, "neighbours": 4, "spins": "parallel", "J_meV": 0.38}, {"pair": "Mn–Mn", "distance_Å": 5.23, "neighbours": 4, "spins": "opposed", "J_meV": 0.08}, {"pair": "Mn–Mn", "distance_Å": 5.23, "neighbours": 4, "spins": "opposed", "J_meV": 0.06}, {"pair": "Mn–Mn", "distance_Å": 5.93, "neighbours": 2, "spins": "parallel", "J_meV": 1.79}, {"pair": "Mn–Mn", "distance_Å": 5.93, "neighbours": 2, "spins": "parallel", "J_meV": -0.3}, {"pair": "Mn–Mn", "distance_Å": 5.93, "neighbours": 2, "spins": "parallel", "J_meV": 0.26}, {"pair": "Mn–Mn", "distance_Å": 5.93, "neighbours": 2, "spins": "parallel", "J_meV": -0.12}, {"pair": "Mn–Mn", "distance_Å": 6.1, "neighbours": 2, "spins": "parallel", "J_meV": 0.31}, {"pair": "Mn–Mn", "distance_Å": 6.1, "neighbours": 2, "spins": "parallel", "J_meV": 0.11}, {"pair": "Mn–Mn", "distance_Å": 6.47, "neighbours": 4, "spins": "opposed", "J_meV": 0.07}]}, "measured": ["Measured on MgMn2O4 (spinel): Curie-Weiss temperature -500 K.", "Measured on MgMn2O4 (spinel): Curie-Weiss temperature -450 K.", "Measured on MgMn2O4 (I41/amd): Curie-Weiss temperature -500 K.", "Measured on MgMn2O4 (spinel): Néel temperature 49 K."], "structure": {"origin_choice": 2, "cell": {"a": 6.098, "c": 8.138}, "sites": [["Mg", "4a", 0, 0.25, 0.125], ["Mn", "8d", 0, 0, 0.5], ["O", "16f", 0.0294, 0.0146, 0.7343]], "relaxed_in": "r²SCAN+U (U = 1.7 eV on Mn)", "starting_structure": "a calculated one from the Materials Project"}, "ground_state": {"method": "r²SCAN+U", "program": "dft", "energy_above_hull_meV_per_atom": 18, "magnetic_order": "antiferromagnetic"}, "notes_on_the_results": {"notes": ["They are fitted to E = −Σ J e·e over pairs of unit vectors, so a positive J favours parallel spins. There are 13 couplings, out to 6.8 Å, which take in those of longer bonds. Of the couplings, 1 is too small to tell from none, and taken as none. The fit has no separate term for 2 bonds within that reach, the shortest at 6.78 Å, so their couplings are either missing or taken in by others. The fit misses the energies by 0.04 meV per spin, where those energies span 20 meV per spin.", "All of one atom's couplings add up to: Mn +23.8 meV. In such a sum each counts as positive where it favours this order. In the model, parallel spins lie 20 meV per spin above this order, with the structure held.", "In the model this order is stable against every small turn, so no spiral, canting or other order lies lower.", "The remaining notes are on the crystal's structure and ground state.", "The crystal lies 18 meV per atom above another structure of this formula, a measured one (COD 1528844) in space group I4_1/amd.", "In rougher runs, whose k-points may differ, another magnetic order lies only 0.8 meV per Mn below the one that is given, and has a gap in r²SCAN+U that is about 0.4 eV wider."]}, "run_times": {"this_property": ["r²SCAN+U single point, 6 runs (spin-polarised): from 10 s (14 atoms, 4×4×4 k-mesh) to 20 s (28 atoms, 36 k-points) on 4 vCPUs (AMD EPYC), summing to 97 s.", "r²SCAN+U single point, 15 runs (28 atoms, 32 k-points, spin-polarised): 9 to 53 s each on 16 vCPUs, summing to 4.6 min.", "UppASD, classical Heisenberg Monte Carlo temperature scan with the model's ground state and spin waves (4 spins and 68 couplings per cell, supercells of some thousands of spins): 16 s on 16 vCPUs (Intel Xeon).", "Together these used 84 vCPU-minutes."]}}